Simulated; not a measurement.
{"formula": "Ag2PSe3", "space_group": "P2_12_12_1", "property": "relaxed structure and formation energy", "method": {"name": "r²SCAN", "program": "dft", "known_error": "On compounds other than oxides and halides in our tests, it missed measured formation enthalpies by 0.06 eV per atom and volumes by 1.6% on average. Its competing phases and elements may have used any of our builds. Put on one zero, their energies agreed within 0.13 meV per atom in nine of ten, but about one magnetic run in fifty ended in another state."}, "notes": ["The hull is built from a list of measured and predicted phases of these elements, in the same method. Most of those were relaxed by a learned potential and then loosely by DFT, which in a few left the potential's cell as it was.", "In our tests the cohesive energies of 22 transition metals missed by 0.4 eV per atom on average, and a compound carries its elements' errors in proportion.", "A label such as Ag1 counts that element's sites, in the structure's order.", "The formation energy is relative to fcc Ag, black P (measured enthalpies usually start from red P or else from white P, which lies higher) and trigonal Se.", "Our list of phases has no other structure of this formula, so none was compared.", "r²SCAN puts Cu's and Ag's filled d levels too high, so such a compound's gap is typically 0.6 to 1.1 eV too narrow, and can close."], "values": {"formation_energy_eV_per_atom": -0.174, "energy_above_hull_meV_per_atom": 0, "cohesive_energy_eV_per_atom": 2.96, "band_gap_eV": 1.35, "gap_is_direct": false, "least_direct_gap_eV": 1.37, "density_g_per_cm3": 5.79, "volume_Å3_per_atom": 23.14, "magnetic_order": "none", "dimensions_of_bonding": 3, "is_polar": false, "nearest_neighbours_Å": {"P–Se": 2.18, "Ag–Se": 2.65}, "neighbours": {"Ag1": "6 Se at 2.69 to 3.54 Å and 2 Ag at 3.15 and 3.37 Å [AgSe₆ octahedron, uneven bonds, angles 69 to 126°; 2 more Se at 4.04 to 4.11 Å]", "Ag2": "6 Se (4 at 2.65 to 2.98 and 2 at 3.35 to 3.54 Å) and 2 Ag at 2.99 and 3.07 Å [1 more Se at 4.12 Å]", "Ag3": "6 Se at 2.68 to 3.52 Å and 3 Ag (1 at 2.99, 1 at 3.15 and 1 at 3.37 Å) [AgSe₆ octahedron, uneven bonds, angles 71 to 117°; 1 more Se at 4.11 Å]", "Ag4": "4 Se at 2.68 to 2.77 Å and 1 Ag at 3.07 Å [AgSe₄, with angles of 89 to 129°]", "P1 and P2": "3 Se at 2.18 to 2.23 Å and 1 P at 2.32 Å", "Se1, Se4 and Se5": "1 P at 2.19 to 2.23 Å and 4 Ag (3 at 2.65 to 2.98 and 1 at 3.52 to 3.54 Å)", "Se2": "1 P at 2.20 Å and 4 Ag (2 at 2.69 to 2.70 and 2 at 3.18 to 3.25 Å)", "Se3": "1 P at 2.18 Å and 3 Ag (1 at 2.78, 1 at 2.85 and 1 at 2.96 Å)", "Se6": "1 P at 2.20 Å and 3 Ag (1 at 2.68, 1 at 2.76 and 1 at 3.35 Å)"}, "shortest_distances_of_other_pairs_Å": {"Ag–P": 3.59}, "lowest_mixture_of_other_formulas": [{"formula": "Ag3PSe4", "space_group": "Pmn2_1", "share_of_atoms": 0.889, "formation_energy_eV_per_atom": -0.161, "structure_is_from": "the Materials Project"}, {"formula": "PSe", "space_group": "P2_1/c", "share_of_atoms": 0.111, "formation_energy_eV_per_atom": -0.102, "structure_is_from": "the Materials Project"}], "energy_above_that_mixture_meV_per_atom": -20}, "measured": ["Measured at an unlisted temperature: a = 6.585 Å, b = 11.598 Å and c = 14.169 Å (Toffoli et al., Acta Crystallographica B, 1978; COD 2105373). The relaxed volume is 2.6% larger. In the measured cell, the relaxed fractional coordinates put every atom within 0.26 Å of its measured place. One Ag atom's nearest Ag in the measured crystal lies at 3.20 Å, and in the relaxed one those two lie 3.07 Å apart. Either the calculation or the measurement may be at fault, since published coordinates are often much less sure than the cell.", "Measured: volume 22.54 Å³/atom (diffraction)."], "structure": {"cell": {"a": 6.583, "b": 11.653, "c": 14.475}, "sites": [["Ag", "4a", 0.0325, 0.1966, 0.1094], ["Ag", "4a", 0.081, 0.3834, 0.6256], ["Ag", "4a", 0.0884, 0.6391, 0.6122], ["Ag", "4a", 0.2279, 0.2883, 0.3715], ["P", "4a", 0.07, 0.0049, 0.4558], ["P", "4a", 0.1112, 0.9707, 0.2991], ["Se", "4a", 0.0831, 0.6753, 0.0367], ["Se", "4a", 0.1103, 0.363, 0.9859], ["Se", "4a", 0.1288, 0.9868, 0.0187], ["Se", "4a", 0.1937, 0.4725, 0.2616], ["Se", "4a", 0.2051, 0.8831, 0.745], ["Se", "4a", 0.2364, 0.1962, 0.7867]], "relaxed_in": "r²SCAN", "before_relaxation": {"source": "a measured one from the Crystallography Open Database", "space_group": "P2_12_12_1", "cell": {"a": 6.585, "b": 11.598, "c": 14.169}, "sites": [["Ag", "4a", 0.016, 0.1971, 0.118], ["Ag", "4a", 0.0839, 0.3714, 0.618], ["Ag", "4a", 0.0936, 0.6326, 0.6128], ["Ag", "4a", 0.1968, 0.2933, 0.362], ["P", "4a", 0.082, 0.0038, 0.4569], ["P", "4a", 0.124, 0.9766, 0.2975], ["Se", "4a", 0.0718, 0.6736, 0.0312], ["Se", "4a", 0.0987, 0.3592, 0.9893], ["Se", "4a", 0.1206, 0.988, 0.0214], ["Se", "4a", 0.1803, 0.4848, 0.2642], ["Se", "4a", 0.1871, 0.879, 0.7445], ["Se", "4a", 0.2231, 0.1895, 0.7801]]}}, "notes_on_the_results": {"notes": ["DFT reaches this structure both by itself and after a learned potential has taken the relaxation's first steps. No distortion of lower symmetry was looked for, except any that an order of spins or orbitals brings, so the crystal may be unstable against one.", "Its formula gives only the ratio of its atoms. Judged by their distances, some form P2Se6 groups.", "Through its 4 to 6 Se, each Ag shares a face with 0 to 1 Ag, edges with 3 to 5 Ag and 0 to 1 P, and corners with 3 to 7 Ag (Ag–Se–Ag 97 to 160°) and 4 to 6 P. Through its 3 Se, P1 shares corners with 11 Ag. Through its 3 Se, P2 shares an edge with 1 Ag, and corners with 9 Ag.", "The relaxed crystal is itself among the listed phases, one from the Materials Project, and the Materials Project or the COD lists a sample in its space group.", "No moments survive from a start with parallel spins.", "The band gap is indirect, from a point near k = (0.41, 0.15, 0) to Γ. The least direct gap lies at Γ. Here k is in the reciprocal axes of the conventional cell."]}, "run_times": {"relaxation_and_ground_state": ["The learned potential PET-MAD, first guess at the structure, which DFT may not use (48 atoms): 14 s on 4 vCPUs (AMD EPYC).", "r²SCAN single point, 3 runs (48 atoms): from 44 s (8 k-points, spin-polarised) to 63 s (40 k-points) on 16 vCPUs (AMD EPYC), summing to 2.7 min.", "r²SCAN relaxation, 2 runs (48 atoms, 8 k-points): 54 s (6 steps) and 73 s (7 steps) on 16 vCPUs (AMD EPYC).", "r²SCAN single point with band energies, 3 runs (48 atoms, 8 k-points): from 55 s (bands at 14 k-points) to 2.2 min (bands at 48 k-points) on 16 vCPUs (AMD EPYC), summing to 4.5 min.", "Together these used 2.5 vCPU-hours."]}}